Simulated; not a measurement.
{"material": "amorphous Si₀.₇Y₀.₃O₁.₈₅ on InGaAs₂", "family": "amorphous insulators on silicon, germanium and other cubic channels", "design": {"channel": "InGaAs2", "host": "Si", "guest": "Y", "share": 0.3, "nitrogen": 0}, "what": "one cell of amorphous Si₀.₇Y₀.₃O₁.₈₅", "formula": "Y12O74Si28", "method": "Quenched from the melt with the learned potential PET-MAD, which also gave the vibrations, and relaxed with its cell in r²SCAN (our DFT code). The gap with vibrations is from one snapshot, so its difference from the gap at rest is noisy. A gap is at Γ. It passes over one filled level for every 20 anions, and up to as many empty ones that are spread over fewer than ten atoms. The optical permittivity is from r²SCAN in VASP.", "check_against_measurements": {"summary": "This method failed its check, against internal photoemission from one group on 12 channels and photoemission from seven groups on silicon. Between channels, a change in the insulator's conduction edge over the channel's valence edge was 0.68 eV off (root mean square), where 0.5 was allowed and predicting no change gives 0.70. A change of insulator was 0.69 eV off for electrons, against 0.64, and 0.87 for holes, against 0.92. Without silica, both were about twice as far off as predicting no change. Against internal photoemission, the conduction edges of insulators other than silica lay 0.5 eV too low on silicon, on average, and 0.5 eV too high on germanium. Barriers for holes were 0.7 eV too high on average, and Al₂O₃'s and HfO₂'s on silicon 0.9 to 2.3 eV too high. Nine of the alloy channels weren't compared, SiGe among them. The channel's gap, which the barrier for electrons subtracts, is unchecked, as are the density, the permittivity and the bonds.", "properties": {}}, "caveats": ["By our own rule, a cell is partly crystallised if its cations' strongest Bragg peak is over half a perfect crystal's. Glassy ones have 0.15 to 0.4 of it, and some lie between.", "The hybrid's gaps of these glasses can miss those of real films by about 2 eV either way. Silica's is 9.9 eV against a measured 8.9 (Afanas'ev and Stesmans, 2000)."], "quench_ps": 14.1, "partly_crystallised": false, "density_g_cm3": 3.215, "optical_permittivity_zz": 2.641, "gap_ev": {"r2scan": 5.362, "hse06": 6.444, "dielectric_dependent_pbe0": 8.456, "dielectric_dependent_pbe0_with_vibrations": 8.099}, "cations": {"Si": {"anions_around": 4.036, "median_bond_angstrom": 1.63}, "Y": {"anions_around": 6.583, "median_bond_angstrom": 2.317}}, "largest_force_left_ev_angstrom": 0.056, "structure_from_learned_potential": {"lattice_angstrom": [[11.707, 0.0, 0.0], [0.0, 11.707, 0.0], [0.0, 0.0, 11.707]], "sites_fractional": [["Si", 0.4508, 0.4497, 0.5839], ["O", 0.6848, 0.0907, 0.9936], ["O", 0.6644, 0.5187, 0.3095], ["O", 0.6852, 0.6721, 0.7372], ["O", 0.4829, 0.7629, 0.5639], ["O", 0.7798, 0.6141, 0.1346], ["Si", 0.8457, 0.2778, 0.2633], ["Si", 0.5826, 0.5786, 0.4049], ["O", 0.0275, 0.4059, 0.4223], ["Y", 0.9491, 0.0316, 0.5101], ["O", 0.1381, 0.664, 0.0413], ["O", 0.8828, 0.5816, 0.7367], ["Y", 0.4757, 0.1475, 0.8937], ["Y", 0.8281, 0.7331, 0.5812], ["O", 0.9638, 0.9678, 0.8697], ["O", 0.6012, 0.1862, 0.754], ["O", 0.5368, 0.5351, 0.9159], ["Y", 0.0231, 0.7833, 0.3629], ["O", 0.6998, 0.0777, 0.4397], ["O", 0.5391, 0.0801, 0.2691], ["Si", 0.5901, 0.8108, 0.4939], ["Si", 0.7518, 0.5619, 0.7783], ["O", 0.9078, 0.2418, 0.527], ["O", 0.9554, 0.6288, 0.4712], ["Si", 0.6359, 0.4528, 0.9573], ["Si", 0.1965, 0.6988, 0.167], ["O", 0.4017, 0.4544, 0.1755], ["O", 0.1408, 0.4034, 0.1803], ["O", 0.0409, 0.4821, 0.6287], ["O", 0.33, 0.6696, 0.1709], ["O", 0.3379, 0.1952, 0.26], ["O", 0.0651, 0.195, 0.8302], ["O", 0.5623, 0.504, 0.5186], ["O", 0.1202, 0.1978, 0.4713], ["Si", 0.6739, 0.9563, 0.9536], ["Y", 0.3172, 0.7174, 0.6151], ["O", 0.5658, 0.9001, 0.3931], ["O", 0.9536, 0.2055, 0.3205], ["O", 0.9661, 0.5126, 0.0467], ["Si", 0.0131, 0.2685, 0.4325], ["Si", 0.4299, 0.5826, 0.2094], ["O", 0.1839, 0.0075, 0.0105], ["Y", 0.2995, 0.3277, 0.0951], ["O", 0.7367, 0.9613, 0.2567], ["O", 0.3412, 0.8428, 0.9967], ["O", 0.0874, 0.9841, 0.6372], ["Si", 0.8042, 0.1438, 0.0445], ["Si", 0.8176, 0.9223, 0.1538], ["O", 0.2976, 0.9283, 0.5857], ["O", 0.3818, 0.7967, 0.7736], ["Si", 0.2936, 0.7876, 0.8795], ["Si", 0.1625, 0.911, 0.5459], ["Si", 0.9944, 0.4994, 0.7579], ["Y", 0.6664, 0.0736, 0.6198], ["O", 0.3728, 0.3824, 0.4975], ["Si", 0.8616, 0.5998, 0.0236], ["O", 0.5029, 0.3762, 0.6942], ["O", 0.11, 0.9496, 0.4232], ["Y", 0.3007, 0.2309, 0.437], ["Si", 0.4227, 0.1049, 0.1962], ["Si", 0.636, 0.0095, 0.3391], ["O", 0.2317, 0.4593, 0.9651], ["Si", 0.1747, 0.5784, 0.9375], ["O", 0.8921, 0.8643, 0.4661], ["O", 0.5511, 0.6259, 0.152], ["O", 0.9252, 0.8429, 0.1852], ["O", 0.7782, 0.2128, 0.1623], ["O", 0.74, 0.9298, 0.8306], ["O", 0.6956, 0.2793, 0.5981], ["O", 0.8787, 0.0335, 0.0889], ["O", 0.3301, 0.0688, 0.7694], ["O", 0.286, 0.6454, 0.8809], ["O", 0.1553, 0.7719, 0.5396], ["O", 0.6315, 0.3349, 0.8866], ["O", 0.1808, 0.84, 0.152], ["O", 0.656, 0.4357, 0.0927], ["Si", 0.631, 0.3234, 0.7344], ["O", 0.4581, 0.6042, 0.3475], ["O", 0.7611, 0.5356, 0.9235], ["Y", 0.3864, 0.4649, 0.8413], ["Y", 0.0248, 0.8462, 0.0016], ["O", 0.8588, 0.2129, 0.9391], ["O", 0.5452, 0.9404, 0.9129], ["O", 0.9521, 0.3866, 0.8238], ["O", 0.7633, 0.3092, 0.3714], ["O", 0.0851, 0.5705, 0.8328], ["O", 0.3738, 0.5425, 0.6557], ["O", 0.9043, 0.7128, 0.966], ["O", 0.9077, 0.3865, 0.2067], ["O", 0.4429, 0.1652, 0.0754], ["O", 0.5078, 0.9811, 0.6676], ["O", 0.3773, 0.3007, 0.9134], ["Si", 0.8718, 0.9388, 0.7709], ["Si", 0.7913, 0.3225, 0.5081], ["O", 0.3556, 0.9836, 0.174], ["O", 0.6777, 0.8614, 0.5895], ["O", 0.8472, 0.0368, 0.6727], ["O", 0.654, 0.6946, 0.443], ["Si", 0.0188, 0.4039, 0.1222], ["O", 0.7303, 0.8764, 0.0521], ["Si", 0.6642, 0.5494, 0.1742], ["Si", 0.2696, 0.9283, 0.0825], ["Y", 0.5678, 0.824, 0.7543], ["Si", 0.9808, 0.272, 0.9008], ["O", 0.8362, 0.4525, 0.5291], ["O", 0.9022, 0.8202, 0.7145], ["O", 0.1225, 0.6596, 0.2708], ["O", 0.3912, 0.1281, 0.5511], ["Si", 0.3804, 0.0304, 0.6449], ["O", 0.7084, 0.4433, 0.7284], ["O", 0.1672, 0.8351, 0.8546], ["Y", 0.1444, 0.0346, 0.8189], ["Si", 0.9684, 0.4983, 0.5088], ["O", 0.0329, 0.304, 0.0251]]}, "structure_after_r2scan": {"lattice_angstrom": [[11.59, 0.257, -0.48], [0.257, 12.012, 0.085], [-0.48, 0.085, 11.294]], "sites_fractional": [["Si", 0.446, 0.4554, 0.5769], ["O", 0.697, 0.1021, 0.9874], ["O", 0.6683, 0.5091, 0.333], ["O", 0.6631, 0.6711, 0.7584], ["O", 0.4761, 0.7785, 0.5373], ["O", 0.7899, 0.5894, 0.164], ["Si", 0.852, 0.2649, 0.2832], ["Si", 0.586, 0.5789, 0.4173], ["O", 0.0196, 0.3935, 0.4474], ["Y", 0.907, 0.0182, 0.4812], ["O", 0.1359, 0.6778, 0.0532], ["O", 0.8629, 0.5776, 0.7478], ["Y", 0.4311, 0.1429, 0.8699], ["Y", 0.8271, 0.7287, 0.5982], ["O", 0.9583, 0.9813, 0.8722], ["O", 0.5779, 0.1891, 0.7529], ["O", 0.5275, 0.5116, 0.9243], ["Y", 0.0071, 0.7676, 0.3623], ["O", 0.7107, 0.0675, 0.4447], ["O", 0.5634, 0.0857, 0.2541], ["Si", 0.5927, 0.8125, 0.4846], ["Si", 0.7333, 0.5572, 0.7922], ["O", 0.9177, 0.2404, 0.5651], ["O", 0.9477, 0.6154, 0.4789], ["Si", 0.6373, 0.4353, 0.9703], ["Si", 0.2173, 0.7377, 0.1642], ["O", 0.4019, 0.4575, 0.1743], ["O", 0.1602, 0.3764, 0.2322], ["O", 0.0382, 0.4829, 0.6562], ["O", 0.3428, 0.6791, 0.1518], ["O", 0.344, 0.1831, 0.2406], ["O", 0.0633, 0.2003, 0.8379], ["O", 0.5623, 0.5129, 0.5357], ["O", 0.1458, 0.2078, 0.502], ["Si", 0.6708, 0.977, 0.9453], ["Y", 0.314, 0.7137, 0.5554], ["O", 0.5843, 0.8964, 0.3724], ["O", 0.9564, 0.1882, 0.3588], ["O", 0.9813, 0.5024, 0.0833], ["Si", 0.0206, 0.2583, 0.4734], ["Si", 0.4341, 0.5817, 0.2029], ["O", 0.2637, 0.0361, 0.9592], ["Y", 0.3072, 0.3232, 0.0874], ["O", 0.7668, 0.961, 0.2648], ["O", 0.3644, 0.8342, 0.9648], ["O", 0.0688, 0.9879, 0.6179], ["Si", 0.8148, 0.1459, 0.0555], ["Si", 0.8352, 0.9237, 0.1502], ["O", 0.2794, 0.9465, 0.5366], ["O", 0.3614, 0.7815, 0.7382], ["Si", 0.2884, 0.7815, 0.8541], ["Si", 0.1412, 0.9209, 0.5232], ["Si", 0.9847, 0.5056, 0.7812], ["Y", 0.6434, 0.0777, 0.6223], ["O", 0.3812, 0.3912, 0.473], ["Si", 0.862, 0.5768, 0.0477], ["O", 0.4915, 0.3797, 0.6957], ["O", 0.0662, 0.9454, 0.3971], ["Y", 0.2883, 0.2583, 0.4016], ["Si", 0.4387, 0.1043, 0.1784], ["Si", 0.6536, 0.0043, 0.3311], ["O", 0.2278, 0.4697, 0.9779], ["Si", 0.1749, 0.5902, 0.9528], ["O", 0.8789, 0.8429, 0.4739], ["O", 0.5588, 0.6137, 0.154], ["O", 0.9336, 0.8284, 0.1779], ["O", 0.7805, 0.2029, 0.1784], ["O", 0.7263, 0.9514, 0.8172], ["O", 0.6972, 0.276, 0.614], ["O", 0.8937, 0.0356, 0.1014], ["O", 0.3023, 0.0827, 0.7209], ["O", 0.2764, 0.6466, 0.8805], ["O", 0.141, 0.7843, 0.5357], ["O", 0.6437, 0.3229, 0.8965], ["O", 0.2086, 0.8666, 0.1121], ["O", 0.6635, 0.4203, 0.1128], ["Si", 0.6228, 0.3203, 0.7437], ["O", 0.4594, 0.6088, 0.3475], ["O", 0.7569, 0.518, 0.9425], ["Y", 0.3698, 0.4683, 0.832], ["Y", 0.002, 0.8071, 0.9436], ["O", 0.8759, 0.226, 0.9672], ["O", 0.5382, 0.9613, 0.9046], ["O", 0.9573, 0.3964, 0.8535], ["O", 0.769, 0.302, 0.3869], ["O", 0.063, 0.5938, 0.8556], ["O", 0.3595, 0.5474, 0.6353], ["O", 0.8823, 0.6856, 0.9774], ["O", 0.9225, 0.358, 0.2198], ["O", 0.4513, 0.1761, 0.0602], ["O", 0.4874, 0.9834, 0.6509], ["O", 0.3523, 0.3065, 0.8943], ["Si", 0.8603, 0.9491, 0.7702], ["Si", 0.796, 0.3173, 0.5312], ["O", 0.398, 0.9775, 0.1506], ["O", 0.6725, 0.8574, 0.5973], ["O", 0.8351, 0.0322, 0.6582], ["O", 0.6582, 0.6914, 0.4526], ["Si", 0.0387, 0.3869, 0.1543], ["O", 0.7372, 0.8912, 0.0439], ["Si", 0.6707, 0.533, 0.1921], ["Si", 0.3089, 0.9335, 0.0456], ["Y", 0.5484, 0.8294, 0.7487], ["Si", 0.9936, 0.2759, 0.9208], ["O", 0.8314, 0.446, 0.5486], ["O", 0.8955, 0.8185, 0.7527], ["O", 0.1727, 0.7192, 0.2905], ["O", 0.3938, 0.1365, 0.5107], ["Si", 0.3616, 0.0426, 0.602], ["O", 0.6931, 0.4429, 0.7379], ["O", 0.1606, 0.8405, 0.8429], ["Y", 0.1339, 0.0415, 0.8001], ["Si", 0.9608, 0.4893, 0.5265], ["O", 0.0694, 0.3027, 0.0453]]}, "run_times": ["r²SCAN and HSE06 on the channel's crystal in our DFT code (8 atoms): 279 s on 16 vCPUs (AMD EPYC).", "melt, quench and vibrations of the glass with PET-MAD, 6 runs (114 atoms): 1,018 to 1,078 s each on 4 vCPUs (Intel Xeon).", "r²SCAN relaxation of the glass in our DFT code, 6 runs (114 atoms): 362 to 572 s each on 16 vCPUs (AMD EPYC, Intel Xeon).", "levels of the glass in our DFT code, once with HSE06 and twice with dielectric-dependent PBE0, 6 runs (114 atoms): 192 to 746 s each on 16 vCPUs (AMD EPYC, Intel Xeon).", "melt and quench of the insulator on the channel with PET-MAD, 10 runs (251 atoms): 561 to 1,678 s each on 16 vCPUs (AMD EPYC, Intel Xeon).", "r²SCAN relaxation of the stack in our DFT code, 10 runs (251 atoms): 242 to 694 s each on 16 vCPUs (AMD EPYC, Intel Xeon)."]}